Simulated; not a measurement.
{"material": "La₃In on CdS(0001)", "family": "metallic compounds on III–V and II–VI semiconductors", "design": {"semiconductor": "CdS", "face": "(0001)", "contact": "La3In"}, "name": "La₃In on CdS(0001)", "semiconductor": "CdS", "semiconductor_face": "(0001)", "contact": "La3In", "contact_structure": "relaxed from COD 1538828", "contact_space_group": "Pm-3m", "spin": "none, so any magnetic order is left out", "terminating_element": null, "segregated_element": null, "method": "Periodic cells of alternating semiconductor and contact, each with two interfaces and its own orientation of the contact, which takes the strain. The learned potential PET-MAD chose each cell's endings and arrangement. Our DFT code then relaxed all but the semiconductor's middle in r²SCAN (PAW, 480 eV). A barrier joins r²SCAN's Fermi level to the bulk's HSE06 band edges through the electrostatic potential in that middle, with spin–orbit coupling in the valence edge. It is the named face's, and the interface energy is the mean of that face's and the opposite one's. The interface energy is against the bulk semiconductor and the strained contact, whose strain energy is the learned potential's, at the chemical potentials given, which are in the middle of any range that is left free, and against the pure element for any added atoms. That with no reservoir has each cell at the potentials that favour it least, of those that the two crystals allow. A relaxation has settled once its forces are under 0.12 eV/Å and the next step promises under 0.03 eV, or once they are under 0.35 eV/Å and two steps have gained under 0.03 eV.", "check_against_measurements": {"summary": "This method failed its comparison with measurements on such contacts. Against 47 published barriers of cleanly laid contacts on III–V crystals, nearly all pure metals and two on an antimony-covered face, it was 0.30 eV off (root mean square), and 0.19 eV too low on average. The difference between two contacts on one crystal was 0.22 eV off, which is worse than the 0.17 eV of predicting none, though the difference between two semiconductors under one metal did beat that. These compounds, the ordered alloys and interface energies are unchecked. So these values are this method's, and aren't known to be a real contact's.", "properties": {}}, "notes": ["on this polar face the barrier is rough, as the potential's slope in the semiconductor's middle is followed in a straight line to the face", "every interface is clean and at 0 K; the search lets the outer 3 to 4 Å of each crystal mix, which for a reactive metal can take up most or all of the contact, as that may be only 11 Å thick", "the search is short and can miss the lowest arrangement, and the barriers have no image lowering or band bending", "the k-mesh is shifted to leave out the zone's centre, so states at a band's very edge aren't sampled; a negative barrier means that the Fermi level lies in the band, and its size is rough", "VASP supplied the band edges' small steps from the k-mesh to the true extrema, and the spin–orbit shift", "the search could add or remove outer atoms, so the element that meets the contact needn't be the one that usually ends this face", "the comparison with measurements above has no II–VI crystal; in a separate one, electron barriers on ZnS, ZnTe and CdTe were nearly 0.4 eV too low"], "caution": "Some of these results are doubtful; see the notes after them.", "electron_barrier_eV": -0.42, "hole_barrier_eV": 2.59, "hse06_band_gap_eV": 2.16, "interface_energy_J_per_m2": -3.54, "interface_energy_with_no_reservoir_J_per_m2": -2.59, "values_are": "means over the cells", "cells_without_a_result": 0, "barrier_standard_error_eV": 0.22, "barrier_standard_error_is": "from these cells' scatter", "chemical_potentials_against_the_elements_eV": {"Cd": -0.81, "S": -0.81, "La": -0.26, "In": -0.79}, "cells": [{"contact_face": "(111)", "contact_strains_percent": [0.7, 0.7], "area_angstrom2": 45.2, "formula": "Cd21In3La13S27", "electron_barrier_eV": -0.64, "hole_barrier_eV": 2.81, "interface_energy_J_per_m2": -3.58, "rough_electron_barrier_at_the_opposite_face_eV": 0.47, "depth_of_the_deepest_atom_whose_bonding_differs_from_the_bulks_angstrom": 4.4, "k_mesh": [4, 4, 1], "largest_force_eV_per_angstrom": 0.06, "relaxation_settled": true, "thickest_mixed_layer_angstrom": 5.8, "contact_atoms": 16, "contact_atoms_over_3.6_angstrom_from_the_semiconductors": 3, "structure_from_the_learned_potential": {"lattice_angstrom": [[0.0, 7.223, 0.0], [-6.256, -3.612, 0.0], [-1.434, -3.311, 39.894]], "species": ["In", "La", "La", "S", "S", "S", "La", "La", "La", "S", "S", "Cd", "Cd", "Cd", "S", "S", "S", "Cd", "Cd", "Cd", "S", "S", "S", "Cd", "Cd", "Cd", "S", "S", "S", "Cd", "Cd", "Cd", "S", "S", "S", "Cd", "Cd", "Cd", "S", "S", "S", "Cd", "Cd", "Cd", "Cd", "Cd", "Cd", "S", "S", "S", "La", "S", "La", "S", "S", "La", "La", "In", "La", "S", "In", "La", "La", "La"], "cartesian_positions_angstrom": [[-1.435, 0.708, -18.714], [-5.748, 1.634, -17.875], [-3.684, 5.254, -17.751], [-5.299, 3.767, -15.864], [-1.511, 4.341, -15.976], [-4.193, 0.075, -15.845], [-1.683, 1.425, -15.377], [-5.673, 1.609, -13.904], [-3.549, 5.135, -13.903], [-3.12, 2.536, -13.083], [-1.484, -0.365, -13.103], [-1.252, 3.875, -11.343], [-5.584, -3.005, -11.339], [-4.713, -0.28, -11.295], [-0.049, 7.204, -8.928], [-2.133, 3.586, -8.923], [-4.192, -0.01, -8.832], [-4.232, 2.416, -8.046], [-2.109, 5.972, -8.046], [-0.06, 2.378, -8.02], [-6.256, -1.204, -5.5], [-2.085, 6.019, -5.5], [-4.17, 2.408, -5.5], [-4.17, 0.0, -4.666], [0.0, 0.0, -4.666], [-2.085, 3.612, -4.666], [-4.17, 0.0, -2.112], [0.0, 0.0, -2.112], [-2.085, 3.612, -2.112], [-6.256, -1.204, -1.277], [-2.085, 6.019, -1.277], [-4.17, 2.408, -1.277], [-6.256, -1.204, 1.277], [-2.085, 6.019, 1.277], [-4.17, 2.408, 1.277], [-4.17, 0.0, 2.112], [0.0, 0.0, 2.112], [-2.085, 3.612, 2.112], [-4.17, 0.0, 4.666], [0.0, 0.0, 4.666], [-2.085, 3.612, 4.666], [-6.256, -1.204, 5.5], [-2.085, 6.019, 5.5], [-4.17, 2.408, 5.5], [-5.841, 3.202, 7.759], [-2.83, 3.541, 8.079], [-4.124, 0.523, 8.102], [-2.084, 6.034, 8.053], [-6.133, -1.266, 8.154], [-3.174, 1.946, 10.141], [-0.51, 2.138, 11.001], [-0.682, 4.866, 11.529], [-4.377, 1.362, 12.594], [-4.38, -1.54, 12.668], [-1.718, 1.867, 13.634], [-2.037, 4.718, 14.041], [-5.623, -1.741, 15.33], [-5.551, 2.011, 15.662], [-2.58, 0.803, 16.122], [-3.206, -1.863, 16.773], [-0.974, 1.558, 18.737], [-4.337, 3.372, 18.554], [-4.118, -0.364, 19.184], [-0.906, 4.868, 18.378]]}, "structure_relaxed_in_r2scan": {"lattice_angstrom": [[0.0, 7.223, 0.0], [-6.256, -3.612, 0.0], [-1.432, -3.21, 39.929]], "species": ["In", "La", "La", "S", "S", "S", "La", "La", "La", "S", "S", "Cd", "Cd", "Cd", "S", "S", "S", "Cd", "Cd", "Cd", "S", "S", "S", "Cd", "Cd", "Cd", "S", "S", "S", "Cd", "Cd", "Cd", "S", "S", "S", "Cd", "Cd", "Cd", "S", "S", "S", "Cd", "Cd", "Cd", "Cd", "Cd", "Cd", "S", "S", "S", "La", "S", "La", "S", "S", "La", "La", "In", "La", "S", "In", "La", "La", "La"], "cartesian_positions_angstrom": [[-1.554, 0.694, -18.733], [-5.724, 1.638, -17.874], [-3.635, 5.203, -17.785], [-5.26, 3.76, -15.884], [-1.516, 4.399, -15.987], [-4.249, 0.028, -15.876], [-1.69, 1.44, -15.438], [-5.678, 1.642, -13.878], [-3.503, 5.129, -13.88], [-3.095, 2.497, -13.174], [-1.489, -0.276, -13.163], [-1.25, 3.911, -11.383], [-5.564, -3.003, -11.362], [-4.623, -0.228, -11.346], [-0.031, 7.221, -8.925], [-2.102, 3.585, -8.931], [-4.179, -0.006, -8.828], [-4.205, 2.424, -8.073], [-2.089, 5.979, -8.073], [-0.032, 2.391, -8.034], [-6.256, -1.204, -5.5], [-2.085, 6.019, -5.5], [-4.17, 2.408, -5.5], [-4.17, 0.0, -4.666], [0.0, 0.0, -4.666], [-2.085, 3.612, -4.666], [-4.17, 0.0, -2.112], [0.0, 0.0, -2.112], [-2.085, 3.612, -2.112], [-6.256, -1.204, -1.277], [-2.085, 6.019, -1.277], [-4.17, 2.408, -1.277], [-6.256, -1.204, 1.277], [-2.085, 6.019, 1.277], [-4.17, 2.408, 1.277], [-4.17, 0.0, 2.112], [0.0, 0.0, 2.112], [-2.085, 3.612, 2.112], [-4.17, 0.0, 4.666], [0.0, 0.0, 4.666], [-2.085, 3.612, 4.666], [-6.256, -1.204, 5.5], [-2.085, 6.019, 5.5], [-4.17, 2.408, 5.5], [-5.791, 3.001, 7.866], [-2.845, 3.733, 8.02], [-4.296, 0.508, 8.176], [-2.11, 6.223, 8.043], [-6.102, -1.522, 8.098], [-3.345, 2.183, 10.15], [-0.64, 2.066, 10.865], [-0.794, 4.762, 11.405], [-4.515, 1.341, 12.514], [-4.469, -1.511, 12.562], [-1.814, 1.79, 13.522], [-2.14, 4.642, 13.908], [-5.651, -1.953, 15.175], [-5.711, 1.943, 15.559], [-2.685, 0.812, 16.084], [-3.257, -1.859, 16.679], [-1.167, 1.393, 18.785], [-4.415, 3.39, 18.5], [-4.446, -0.526, 19.076], [-1.017, 4.82, 18.46]]}}, {"contact_face": "(100)", "contact_strains_percent": [0.7, -3.1], "area_angstrom2": 75.3, "formula": "Cd35In9La33S43", "electron_barrier_eV": -0.2, "hole_barrier_eV": 2.37, "interface_energy_J_per_m2": -3.49, "rough_electron_barrier_at_the_opposite_face_eV": -0.29, "depth_of_the_deepest_atom_whose_bonding_differs_from_the_bulks_angstrom": 4.0, "k_mesh": [4, 4, 1], "largest_force_eV_per_angstrom": 0.11, "relaxation_settled": true, "thickest_mixed_layer_angstrom": 4.9, "contact_atoms": 42, "contact_atoms_over_3.6_angstrom_from_the_semiconductors": 23, "structure_from_the_learned_potential": {"lattice_angstrom": [[0.0, 7.223, 0.0], [-10.426, -3.612, 0.0], [-4.632, -6.244, 44.812]], "species": ["In", "In", "In", "La", "La", "La", "Cd", "S", "S", "S", "La", "La", "La", "La", "La", "S", "S", "S", "Cd", "Cd", "Cd", "Cd", "La", "S", "S", "S", "S", "S", "Cd", "Cd", "Cd", "Cd", "Cd", "S", "S", "S", "S", "S", "Cd", "Cd", "Cd", "Cd", "Cd", "S", "S", "S", "S", "S", "Cd", "Cd", "Cd", "Cd", "Cd", "S", "S", "S", "S", "S", "Cd", "Cd", "Cd", "Cd", "Cd", "S", "S", "S", "S", "S", "Cd", "Cd", "Cd", "Cd", "Cd", "Cd", "S", "S", "S", "S", "Cd", "S", "Cd", "Cd", "Cd", "S", "La", "La", "S", "S", "S", "S", "La", "La", "La", "La", "S", "S", "La", "La", "La", "In", "In", "In", "La", "La", "La", "La", "La", "La", "La", "In", "La", "In", "La", "In", "La", "La", "La", "La", "La", "La"], "cartesian_positions_angstrom": [[-6.493, 4.668, -18.607], [-10.202, 1.239, -18.488], [-2.45, 1.283, -18.196], [-3.307, 5.338, -17.566], [-9.56, -2.572, -17.433], [-6.882, 0.76, -17.326], [-5.496, 3.462, -16.086], [-8.34, 2.854, -15.438], [-8.533, -0.664, -15.416], [-4.993, -0.604, -15.294], [-0.221, 4.828, -15.137], [-3.009, 1.374, -14.964], [-9.517, -2.515, -13.576], [-6.846, 1.14, -13.629], [-3.797, 4.766, -13.386], [-1.33, 3.015, -13.232], [-1.574, -0.529, -13.198], [-4.476, 2.114, -12.374], [-6.863, 4.075, -11.617], [-9.226, 2.181, -11.481], [-8.367, -0.581, -11.212], [-5.271, -0.542, -11.157], [-2.143, 1.344, -10.921], [-0.086, -0.011, -9.14], [-2.076, 3.536, -9.045], [-6.282, 3.692, -8.974], [-4.027, 0.088, -8.894], [-8.34, 0.047, -8.693], [-8.337, 2.531, -8.029], [-2.001, 5.899, -8.012], [-4.246, 2.546, -8.006], [0.004, 2.374, -8.003], [-6.223, -1.189, -7.996], [-10.426, -1.204, -5.5], [-6.256, -1.204, -5.5], [-8.341, 2.408, -5.5], [-2.085, 6.019, -5.5], [-4.17, 2.408, -5.5], [-8.341, 0.0, -4.666], [-4.17, 0.0, -4.666], [-6.256, 3.612, -4.666], [0.0, 0.0, -4.666], [-2.085, 3.612, -4.666], [-8.341, 0.0, -2.112], [-4.17, 0.0, -2.112], [-6.256, 3.612, -2.112], [0.0, 0.0, -2.112], [-2.085, 3.612, -2.112], [-10.426, -1.204, -1.277], [-6.256, -1.204, -1.277], [-8.341, 2.408, -1.277], [-2.085, 6.019, -1.277], [-4.17, 2.408, -1.277], [-10.426, -1.204, 1.277], [-6.256, -1.204, 1.277], [-8.341, 2.408, 1.277], [-2.085, 6.019, 1.277], [-4.17, 2.408, 1.277], [-8.341, 0.0, 2.112], [-4.17, 0.0, 2.112], [-6.256, 3.612, 2.112], [0.0, 0.0, 2.112], [-2.085, 3.612, 2.112], [-8.341, 0.0, 4.666], [-4.17, 0.0, 4.666], [-6.256, 3.612, 4.666], [0.0, 0.0, 4.666], [-2.085, 3.612, 4.666], [-10.426, -1.204, 5.5], [-6.256, -1.204, 5.5], [-8.341, 2.408, 5.5], [-2.085, 6.019, 5.5], [-4.17, 2.408, 5.5], [-8.552, 0.257, 8.547], [-4.178, 2.314, 8.183], [-0.139, 2.607, 7.936], [-8.202, 2.596, 7.938], [-6.486, -1.203, 8.242], [-4.175, -0.151, 8.614], [-1.856, 6.036, 8.233], [-10.205, 3.881, 8.543], [-6.358, 3.187, 9.599], [-2.002, 3.193, 9.576], [-4.171, -1.454, 11.019], [-6.967, -1.257, 11.258], [-1.358, 5.952, 11.22], [-9.533, -2.974, 11.206], [-2.363, 0.909, 13.025], [-5.962, 0.93, 13.169], [-9.196, 0.645, 11.222], [-4.17, 2.912, 11.83], [-4.137, -0.909, 13.988], [-8.154, 2.534, 13.089], [-0.183, 2.516, 13.045], [-6.103, -2.862, 13.638], [-2.219, 4.341, 13.617], [-4.275, 2.665, 15.489], [-7.562, -1.581, 15.841], [-0.749, -1.608, 15.84], [-4.216, -1.467, 17.042], [-7.826, 2.22, 16.535], [-0.462, 2.168, 16.466], [-6.024, 0.534, 18.868], [-2.493, 0.792, 18.734], [-2.172, 4.006, 18.875], [-9.151, 0.17, 18.954], [-9.708, -3.482, 18.929], [-5.994, -3.471, 18.978], [-4.138, 2.352, 21.58], [-4.223, -1.377, 21.428], [-0.744, -1.407, 21.433], [-0.7, 2.128, 21.53], [-7.683, -1.604, 21.606], [-7.688, 2.116, 21.565], [-5.622, 0.73, 23.972], [-2.352, -0.007, 23.962], [-2.603, 3.815, 24.103], [-9.355, 0.2, 24.007], [-9.267, -3.738, 24.517], [-6.294, -2.877, 24.089]]}, "structure_relaxed_in_r2scan": {"lattice_angstrom": [[0.0, 7.223, 0.0], [-10.426, -3.612, 0.0], [-4.87, -6.162, 44.884]], "species": ["In", "In", "In", "La", "La", "La", "Cd", "S", "S", "S", "La", "La", "La", "La", "La", "S", "S", "S", "Cd", "Cd", "Cd", "Cd", "La", "S", "S", "S", "S", "S", "Cd", "Cd", "Cd", "Cd", "Cd", "S", "S", "S", "S", "S", "Cd", "Cd", "Cd", "Cd", "Cd", "S", "S", "S", "S", "S", "Cd", "Cd", "Cd", "Cd", "Cd", "S", "S", "S", "S", "S", "Cd", "Cd", "Cd", "Cd", "Cd", "S", "S", "S", "S", "S", "Cd", "Cd", "Cd", "Cd", "Cd", "Cd", "S", "S", "S", "S", "Cd", "S", "Cd", "Cd", "Cd", "S", "La", "La", "S", "S", "S", "S", "La", "La", "La", "La", "S", "S", "La", "La", "La", "In", "In", "In", "La", "La", "La", "La", "La", "La", "La", "In", "La", "In", "La", "In", "La", "La", "La", "La", "La", "La"], "cartesian_positions_angstrom": [[-6.427, 4.797, -18.566], [-9.898, 1.078, -18.552], [-2.712, 1.268, -18.291], [-3.22, 5.095, -17.5], [-9.548, -2.447, -17.48], [-6.663, 0.78, -17.315], [-5.673, 3.653, -15.956], [-8.321, 2.841, -15.48], [-8.394, -0.658, -15.44], [-4.864, -0.614, -15.284], [-0.173, 4.769, -15.262], [-2.955, 1.468, -14.998], [-9.407, -2.489, -13.614], [-6.758, 1.073, -13.683], [-3.635, 4.772, -13.349], [-1.191, 3.034, -13.2], [-1.413, -0.497, -13.349], [-4.406, 2.142, -12.385], [-6.749, 4.113, -11.727], [-9.121, 2.202, -11.479], [-8.34, -0.613, -11.187], [-5.116, -0.541, -11.236], [-2.096, 1.25, -11.052], [-0.067, -0.048, -9.11], [-2.075, 3.5, -9.078], [-6.27, 3.691, -9.006], [-4.048, 0.067, -8.846], [-8.347, 0.043, -8.658], [-8.313, 2.526, -8.05], [-2.012, 5.873, -8.05], [-4.224, 2.52, -8.048], [-0.018, 2.349, -8.039], [-6.211, -1.188, -8.028], [-10.426, -1.204, -5.5], [-6.256, -1.204, -5.5], [-8.341, 2.408, -5.5], [-2.085, 6.019, -5.5], [-4.17, 2.408, -5.5], [-8.341, 0.0, -4.666], [-4.17, 0.0, -4.666], [-6.256, 3.612, -4.666], [0.0, 0.0, -4.666], [-2.085, 3.612, -4.666], [-8.341, 0.0, -2.112], [-4.17, 0.0, -2.112], [-6.256, 3.612, -2.112], [0.0, 0.0, -2.112], [-2.085, 3.612, -2.112], [-10.426, -1.204, -1.277], [-6.256, -1.204, -1.277], [-8.341, 2.408, -1.277], [-2.085, 6.019, -1.277], [-4.17, 2.408, -1.277], [-10.426, -1.204, 1.277], [-6.256, -1.204, 1.277], [-8.341, 2.408, 1.277], [-2.085, 6.019, 1.277], [-4.17, 2.408, 1.277], [-8.341, 0.0, 2.112], [-4.17, 0.0, 2.112], [-6.256, 3.612, 2.112], [0.0, 0.0, 2.112], [-2.085, 3.612, 2.112], [-8.341, 0.0, 4.666], [-4.17, 0.0, 4.666], [-6.256, 3.612, 4.666], [0.0, 0.0, 4.666], [-2.085, 3.612, 4.666], [-10.426, -1.204, 5.5], [-6.256, -1.204, 5.5], [-8.341, 2.408, 5.5], [-2.085, 6.019, 5.5], [-4.17, 2.408, 5.5], [-8.518, 0.272, 8.674], [-4.222, 2.242, 8.079], [-0.136, 2.692, 7.941], [-8.154, 2.596, 7.945], [-6.494, -1.241, 8.264], [-4.186, -0.2, 8.693], [-1.82, 6.122, 8.143], [-10.106, 3.976, 8.533], [-6.243, 3.203, 9.591], [-2.188, 3.2, 9.451], [-4.142, -1.484, 11.063], [-6.932, -1.288, 11.445], [-1.226, 5.877, 11.008], [-9.4, -3.006, 11.145], [-2.271, 0.915, 12.403], [-5.979, 0.882, 13.473], [-9.14, 0.63, 11.286], [-4.125, 2.98, 12.039], [-3.848, -0.801, 13.925], [-8.109, 2.605, 13.183], [-0.09, 2.388, 13.109], [-5.937, -2.822, 13.779], [-1.799, 4.542, 13.566], [-4.645, 2.543, 15.829], [-7.518, -1.219, 15.678], [-0.846, -1.536, 16.146], [-4.365, -1.46, 16.981], [-7.902, 2.214, 16.632], [-0.866, 2.05, 16.525], [-6.024, 0.564, 19.028], [-2.675, 0.548, 18.865], [-2.625, 3.933, 19.1], [-9.486, 0.146, 18.798], [-9.406, -3.078, 18.874], [-6.292, -3.18, 19.047], [-4.265, 2.274, 21.598], [-4.294, -1.378, 21.553], [-0.743, -1.544, 21.39], [-0.78, 2.133, 21.569], [-7.771, -1.306, 21.736], [-7.783, 2.232, 21.67], [-5.836, 0.587, 24.333], [-2.516, 0.33, 24.018], [-2.56, 4.008, 24.094], [-9.372, 0.237, 24.09], [-9.663, -3.503, 24.451], [-6.189, -3.072, 24.149]]}}], "notes_on_the_results": {"notes": ["in cells 1 and 2 the two interfaces together are rich in the semiconductor's anions, as the search could choose among a face's endings and add atoms; a real contact with fewer to draw on could have another barrier", "at electron barriers under 0.18 eV the Fermi level is inside r²SCAN's own conduction band, whose electrons may hold the barrier up", "in all of its cells the two crystals have mixed, so the interface isn't abrupt: the barrier there is that of the mixed layer found, and not of the contact's own crystal and face, and the interface energy includes the heat of that reaction, as far as this thin cell and short search let it go", "the search could add or remove atoms at the chemical potentials given, as if from a reservoir, and the interface energy includes what that gained; had the two crystals been their only source, with pure elements left over, the same cells would give −2.59 J/m², or less if those elements reacted in turn", "the calculated gap is 0.2 to 0.4 eV narrower than the measured one"]}, "run_times": ["structure search with the learned potential PET-MAD, 2 runs (64 to 120 atoms): 417 to 665 s each on 16 vCPUs (AMD EPYC).", "r²SCAN relaxation in our DFT code, 2 runs (64 to 120 atoms): 324 to 713 s each on 16 vCPUs (Intel Xeon).", "r²SCAN single point in our DFT code (64 atoms): 129 s on 16 vCPUs (AMD EPYC).", "r²SCAN single point in our DFT code (120 atoms): 379 s on 16 vCPUs (AMD EPYC)."]}